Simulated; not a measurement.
{"material": "amorphous Ta₈₀Si₂₀", "nominal_atomic_percent": {"Si": 20.0, "Ta": 80.0}, "how_its_cells_were_made": "The learned potential PET-MAD-S 1.6 cooled 6 melts of about 100 atoms (starting temperature 3300 to 3500 K) at 36 to 39 K/ps, with its pressure corrected to DFT's, to 45% of their starting temperature, and then to 300 K in a few ps. VASP, in r²SCAN at one k-point, without spin, then relaxed each glass's atoms and volume at 0 K. So fast a quench leaves more disorder than a real glass has, and the composition may really crystallise or unmix.", "cell": "Number 3 of 6. One cell's values scatter about the glass's.", "atoms_in_the_cell": {"Si": 20, "Ta": 80}, "structure": {"method": "A learned potential's quench, relaxed in r²SCAN by VASP.", "cubic_cell_side_angstrom": 12.047, "positions_angstrom": {"Si": [[7.38, 8.76, 6.5], [10.89, 7.16, 3.27], [10.85, 2.26, 7.74], [6.54, 2.19, 1.03], [3.66, 2.17, 6.51], [11.25, 9.2, 1.65], [1.35, 5.58, 5.65], [10.71, 1.0, 10.82], [9.89, 5.11, 0.14], [3.6, 1.46, 0.6], [0.29, 2.19, 4.34], [5.55, 10.6, 2.24], [10.15, 5.59, 5.24], [6.19, 5.36, 7.41], [2.62, 7.49, 1.53], [4.0, 7.23, 7.67], [0.83, 8.31, 10.12], [5.69, 0.72, 9.53], [1.89, 4.51, 9.09], [7.42, 2.43, 5.89]], "Ta": [[4.5, 9.15, 0.29], [4.34, 5.4, 9.56], [6.74, 8.21, 2.07], [5.84, 10.17, 9.98], [6.57, 7.57, 11.29], [3.41, 8.77, 9.78], [9.49, 4.81, 2.7], [9.82, 10.37, 3.52], [9.14, 2.35, 0.64], [8.6, 3.98, 7.73], [0.73, 11.02, 10.04], [7.25, 4.69, 0.57], [9.95, 2.95, 5.32], [8.52, 9.41, 9.04], [6.28, 7.76, 8.58], [8.32, 11.84, 10.49], [6.48, 5.71, 3.01], [1.4, 9.56, 0.3], [11.92, 6.75, 0.91], [7.52, 2.78, 3.28], [9.64, 9.9, 6.27], [0.53, 10.23, 5.56], [11.1, 8.35, 8.32], [7.07, 5.1, 9.84], [8.56, 7.59, 4.38], [3.44, 10.55, 4.52], [2.66, 3.46, 4.38], [5.82, 2.84, 7.95], [6.79, 11.15, 7.45], [2.35, 6.54, 11.21], [3.05, 11.25, 1.76], [2.47, 3.55, 11.53], [5.69, 12.03, 0.07], [5.32, 3.79, 4.95], [3.52, 4.8, 6.84], [3.95, 11.83, 7.78], [5.68, 6.99, 5.47], [1.9, 4.92, 1.62], [5.59, 0.55, 5.48], [4.35, 8.47, 3.28], [4.84, 9.49, 6.64], [7.53, 2.45, 10.42], [7.76, 9.91, 0.26], [1.25, 0.43, 7.56], [7.75, 4.92, 5.26], [10.69, 11.39, 8.45], [10.42, 11.48, 0.77], [8.45, 0.32, 4.89], [9.19, 6.82, 10.32], [3.5, 5.92, 3.72], [0.95, 0.65, 0.17], [0.46, 11.41, 2.9], [1.88, 9.6, 7.78], [10.36, 1.47, 2.82], [8.56, 1.07, 7.83], [11.1, 0.41, 5.68], [11.76, 3.4, 0.57], [3.31, 11.64, 10.69], [8.84, 6.83, 7.29], [11.91, 5.63, 10.4], [1.07, 3.11, 6.74], [11.21, 5.08, 7.65], [2.26, 0.7, 4.9], [4.63, 5.99, 0.58], [4.58, 3.67, 2.05], [9.14, 7.39, 1.29], [0.53, 2.37, 9.69], [5.06, 3.01, 11.06], [7.8, 0.06, 2.11], [2.65, 7.86, 5.63], [4.82, 1.07, 2.98], [0.06, 4.63, 3.65], [9.98, 3.54, 10.05], [1.78, 2.09, 2.25], [6.86, 10.09, 4.42], [1.46, 6.78, 8.07], [11.59, 7.61, 5.71], [3.24, 2.3, 9.03], [10.59, 9.18, 11.08], [1.15, 8.58, 3.33]]}}, "density": {"method": "The volume that VASP's r²SCAN gave after the learned potential's quench.", "known_error": "Against 31 measured amorphous metals it was 3% high on average, and its root-mean-square error in a change was 9%.", "g_per_cm3": 14.3}, "resistivity": {"method": "Calculated by the Kubo–Greenwood formula, in r²SCAN without spin, by our plane-wave PAW DFT code, at 500 eV on a shifted 3×3×3 mesh. The formula's delta function is broadened to a half-width of 0.1 eV at 1/e of its height. The conductivity is averaged over the axes. The structure is VASP's relaxed one, with no thermal motion, so the temperature enters only by the Fermi function. Spin–orbit coupling, localisation beyond the cell, and a real sample's impurities, voids and surfaces are left out.", "known_error": "It narrowly missed our bar on 93 measured amorphous metals with under 40% of Mn, Fe and Co. It was about 10% low on average, and the root-mean-square error of the logarithm was 26% (32% among films), against 53% for one constant. By a split made afterwards, the 71 that are based on transition metals give 21% against 28%, with 83% of clearly different pairs in the right order, where our bar is 85%. All ten that measure over 300 µΩ cm came out at 0.4 to 0.7 of that. Only one of the 93 held nitrogen, and none was a boride or phosphide of an early transition metal.", "at_300_k_microohm_cm": 169.0, "at_other_broadenings_microohm_cm": {"0.05 eV": 171.0, "0.2 eV": 169.0, "0.4 eV": 166.0}, "notes_on_the_results": {"cautions": ["Among the checked alloys that were calculated at 100 to 200 µΩ cm, one constant did as well as this method (22%), so a small difference from another such alloy may not be real."]}}, "density_of_states": {"method": "Our sums over the same levels, in r²SCAN without spin, by our plane-wave PAW DFT code, each broadened by exp(−x²/s²) with s = 0.15 eV, and counting both spins.", "known_error": "It wasn't checked against measurements. A measured Sommerfeld coefficient is larger than the bare one, by the electrons' coupling to vibrations and spins.", "at_the_fermi_level_per_ev_and_atom": 0.65}, "run_times": ["r²SCAN ground state and Kubo–Greenwood sums in our DFT code (100 atoms): 332 s on 16 vCPUs (AMD EPYC)."]}